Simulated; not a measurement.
{"formula": "HfMn", "space_group": "Fd-3m", "property": "electron–phonon coupling and superconductivity", "method": {"name": "An attempt at harmonic phonons and their coupling to the electrons by linear response in r²SCAN, without spin–orbit coupling, and then at the isotropic Eliashberg equations, with an assumed μ* of 0.13, the conventional value (arXiv:cond-mat/9604124), which we take at the phonons' root mean square energy", "program": "dft", "known_error": "In our tests on 39 superconductors it gave 0.3 to 5.5 times the measured transition temperature, and typically 1.3 times, on 20 its λ was typically 1.5 times the value inferred from experiment, and a few metals that hardly superconduct, or don't, got transitions of up to 12 K."}, "notes": ["The DFT code relaxed the crystal again in r²SCAN, where its volume is 9.3% smaller and its atoms move by up to 0.13 Å. Linear response gave its harmonic phonons and their coupling to the electrons, on a mesh that stands for a supercell 12 Å wide. The electrons' smearing of 0.4 eV, with which the phonons were calculated, can hide a weak charge-density wave. For the sums over the Fermi surface, the phonons and their coupling were interpolated onto a much denser mesh.", "The remaining notes are on the crystal's structure and ground state.", "r²SCAN can give a metal moments that are too large, or that the real one lacks, and can choose the wrong order.", "r²SCAN's large moments on Mn made several metals' volumes over 5% too large in our tests."], "caution": "The crystal's structure or ground state is in some doubt; see the notes after the results.", "values": {"electron_phonon_coupling_lambda": null, "superconducting_temperature_K": null}, "structure": {"origin_choice": 2, "cell": {"a": 11.902}, "sites": [["Hf", "48f", 0.4314, 0.125, 0.125], ["Mn", "16c", 0, 0, 0], ["Mn", "32e", 0.2065, 0.2065, 0.2065]], "relaxed_in": "r²SCAN", "starting_structure": "a calculated one from the Materials Project"}, "ground_state": {"method": "r²SCAN", "program": "dft", "energy_above_hull_meV_per_atom": 13, "magnetic_order": "ferrimagnetic", "kind_of_order_is_decided_in_this_method": false}, "notes_on_the_results": {"notes": ["No value is given. The ground state has moments, which a run in PBEsol didn't keep, and this calculation is of the crystal without them.", "Its Fermi surface has features that are too fine for the mesh. There were 2 runs, in which the phonons' mesh, the k-points and the Fermi surface's mesh stood for supercells of the following widths. At 12, 35 and 92 Å, the Fermi surface wasn't well resolved, and λ was 0.72. At 12, 35 and 138 Å, the Fermi surface wasn't well resolved, and λ was 0.71. No larger mesh was tried, by our limits on a calculation's memory and time. The run's numbers follow all the same. They may be far off.", "Coupling: λ = 0.71, with 0.95 states per eV per atom at r²SCAN's Fermi level. The phonons that couple have a logarithmic mean of 14.3 meV and a root mean square of 19.6 meV, so λ⟨ω²⟩ = 274 meV². That product goes inversely as the mass of the atoms that move, so it weighs light atoms most, and compares the strength of scattering only between crystals of like masses. The highest phonon is 41.0 meV.", "Phonons under 16.7 meV give half of λ. By wavevector, the 45% of the zone that couples most strongly gives half. The three lowest of the 72 branches give 17%. By the atoms that move, Hf gives 0.38 and Mn gives 0.33.", "Transition: the isotropic Eliashberg equations give 4.1 K with an assumed repulsion of μ* = 0.13 at the phonons' root mean square energy, 5.6 K with 0.10 and 2.9 K with 0.16. McMillan's formula gives 4.7 K, and Allen and Dynes's 4.8 K.", "The anisotropic equations, which let the gap vary over the Fermi surface as it can in a clean crystal, and follow the density of states away from the Fermi level, give 4.0 K. At a quarter of that temperature, the middle 90% of the states at the Fermi level have gaps of 0.60 to 0.66 meV, a spread of 11% of their mean.", "The coupling makes the electrons 1 + λ = 1.71 times as heavy, and with that their heat capacity over the temperature is γ = 7.66 mJ/(mol K²) per formula unit. The bands alone give a plasma energy of E = 1.8 eV and a Fermi speed of v = 0.14 × 10⁶ m/s, in the mean over directions. Without defects, the London penetration depth is then ħc√(1 + λ)/E = 144 nm. Mitrović's fit gives a superconducting gap of Δ = 0.64 meV for the isotropic transition, and so a coherence length of ħv/(πΔ(1 + λ)) = 27.4 nm.", "With an eighth of the points on the mesh for the Fermi surface, λ comes out within 1%, and the transition within 0.1 K. The density of states on the mesh for the Fermi surface is 17% above the converged one, so λ is probably about as much too high. The figure that is given for the states at the Fermi level is the converged one, and not the mesh's. These numbers are from the run at 12, 35 and 138 Å. At q = (0.5, 0.5, 0.5) in the reciprocal axes of the cell that is given, where a distortion would double the primitive cell, the phonons are merely interpolated, so an instability there could be missed.", "The remaining notes are on the crystal's structure and ground state.", "The magnetic order is undecided, since the lowest states are too close to rank with confidence.", "In its magnetic order, a distortion strains the crystal by up to 0.6% and shifts atoms by up to 0.08 Å, which is averaged out in the structure that is given."]}, "run_times": {"this_property": ["r²SCAN single point, 2 runs (24 atoms): 32 s (3×3×3 k-mesh) and 54 s (6×6×6 k-mesh) on 4 vCPUs (Intel Xeon).", "r²SCAN relaxation (24 atoms, 5×5×5 k-mesh, 6 steps): 26 s on 16 vCPUs (Intel Xeon).", "r²SCAN DFPT electron–phonon coupling with its ground state, Boltzmann resistivity and Eliashberg equations, 2 runs (24 atoms, 108 k-points, 4-point q-mesh): 2.2 h (2,048-point fine k- and q-mesh) and 2.6 h (6,912-point fine k- and q-mesh) on 60 vCPUs (Intel Xeon).", "Together these used 286 vCPU-hours."]}}